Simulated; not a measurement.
{"formula": "ZnMnSnO4", "space_group": "Imma", "property": "magnetic ordering temperature, exchange couplings and magnons", "method": {"name": "r²SCAN+U (U = 1.7 eV on Mn) fit to collinear orders' energies, with a classical Monte Carlo", "program": "The DFT code and UppASD 6.0.2", "known_error": "On oxides and fluorides with a U it was mostly too low, and came within a quarter of the measured ordering temperature for 7 of 9 in our first test but only 1 of 11 in a second, where it gave 0.1 to 2 times the measured one, and it was far too high for a ferromagnetic iodide."}, "notes": ["The couplings are from the energies of collinear orders, with the relaxed crystal held. 15 runs were made, in cells of up to 28 atoms. The k-meshes have 64 to 125 points.", "The magnons are from linear spin-wave theory without anisotropy.", "The Curie–Weiss temperature is much rougher than an ordering temperature, and can have the wrong sign where couplings compete.", "A coupling's neighbours are the number of such pairs that an atom of its first site has, on average.", "With the same couplings, quantum spins S would have mean-field and Curie–Weiss temperatures (S + 1)/S times as large as these classical ones.", "With a U the couplings and magnons may still be too strong. Classical spins order too low, which can hide that in the temperature.", "The values leave out spin–orbit coupling.", "The remaining notes are on the crystal's structure and ground state.", "In our tests on oxides of divalent Mn or Ni, the gap in r²SCAN with a U was mostly too narrow, by up to 1.8 eV.", "r²SCAN+U can choose the wrong magnetic order, or give one to a crystal that really has none."], "caution": "The crystal's structure or ground state is in some doubt; see the notes after the results.", "structure": {"cell": {"a": 6.055, "b": 6.308, "c": 8.841}, "sites": [["Zn", "4e", 0, 0.25, 0.6431], ["Mn", "4c", 0.25, 0.25, 0.25], ["Sn", "4a", 0, 0, 0], ["O", "8h", 0, 0.0086, 0.2305], ["O", "8i", 0.2322, 0.25, 0.9992]], "relaxed_in": "r²SCAN+U (U = 1.7 eV on Mn)", "starting_structure": "a calculated one from the Alexandria database"}, "values": {"neel_temperature_K": 32, "mean_field_temperature_K": 72, "curie_weiss_temperature_K": -92, "model_keeps_the_order": true, "magnon_bandwidth_meV": 7.6, "fastest_magnon_speed_km_per_s": 3.5, "slowest_magnon_speed_km_per_s": 0.84, "mean_spins_with_what_they_induce_μB": {"Mn": 5.0}, "chief_couplings": [{"pair": "Mn–Mn", "distance_Å": 3.03, "neighbours": 2, "spins": "opposed", "J_meV": -8.3}, {"pair": "Mn–Mn", "distance_Å": 5.43, "neighbours": 4, "spins": "parallel", "J_meV": -0.09}, {"pair": "Mn–Mn", "distance_Å": 6.06, "neighbours": 2, "spins": "parallel", "J_meV": -0.5}, {"pair": "Mn–Mn", "distance_Å": 6.22, "neighbours": 4, "spins": "opposed", "J_meV": -0.7}, {"pair": "Mn–Mn", "distance_Å": 6.22, "neighbours": 4, "spins": "opposed", "J_meV": -0.3}, {"pair": "Mn–Mn", "distance_Å": 6.31, "neighbours": 2, "spins": "parallel", "J_meV": -0.6}, {"pair": "Mn–Mn", "distance_Å": 7.0, "neighbours": 4, "spins": "opposed", "J_meV": -0.11}]}, "ground_state": {"method": "r²SCAN+U", "program": "dft", "energy_above_hull_meV_per_atom": 26, "magnetic_order": "antiferromagnetic"}, "notes_on_the_results": {"notes": ["They are fitted to E = −Σ J e·e over pairs of unit vectors, so a positive J favours parallel spins. There are 7 couplings, out to 7.0 Å, which take in those of longer bonds. The fit misses the energies by 0.01 meV per spin, where those energies span 21 meV per spin.", "All of one atom's couplings add up to: Mn +18.5 meV. In such a sum each counts as positive where it favours this order. In the model, parallel spins lie 21 meV per spin above this order, with the structure held.", "In the model this order is stable against every small turn, so no spiral, canting or other order lies lower.", "The remaining notes are on the crystal's structure and ground state.", "The crystal lies 26 meV per atom above another structure of this formula, one from OQMD in space group P4_122."]}, "run_times": {"this_property": ["r²SCAN+U single point, 14 runs (spin-polarised): from 11 s to 43 s (both of those: 28 atoms, 64 k-points) on 16 vCPUs (Intel Xeon), summing to 5.5 min.", "r²SCAN+U single point (14 atoms, 5×5×5 k-mesh, spin-polarised): 10 s on 4 vCPUs (AMD EPYC).", "UppASD, classical Heisenberg Monte Carlo temperature scan with the model's ground state and spin waves (4 spins and 44 couplings per cell, supercells of some thousands of spins): 22 s on 16 vCPUs (AMD EPYC).", "Together these used 94 vCPU-minutes."]}}